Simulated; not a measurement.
{"formula": "Cr2SnV3(PO4)6", "space_group": "P1", "property": "electric field gradients and quadrupole couplings", "method": {"name": "r²SCAN+U (U = 1 eV on Cr and 1 eV on V)", "program": "dft", "known_error": "In our tests on 74 crystals, none a known magnet or with a U, 83 quadrupole couplings lay typically 10% from the measured ones, but small ones can be far off, and in four salts with nearly degenerate d orbitals Fe's Mössbauer splittings were mostly 1.6 to 3 times too large."}, "notes": ["The gradients are for atoms at rest. Vzz is the tensor's principal value of largest size. A coupling is the size of eQVzz/h, for the isotope's tabulated quadrupole moment Q (Stone, IAEA, INDC(NDS)-0833, 2021). A site's number counts its element's sites in the structure's order.", "Spin–orbit coupling is left out, which can move the gradients at and beside Sn. In our tests it moved some heavy elements' by next to nothing, and Bi's in Bi₂Se₃ by over half.", "The gradients are those of the magnetic state, whose order, uneven filling of the orbitals or slight distortion can give a site a gradient or an asymmetry that the structure's symmetry forbids. Where it makes a site's atoms differ, the largest is given. An NQR line leaves out the hyperfine field of that order, which would split it.", "The remaining notes are on the crystal's structure and ground state.", "r²SCAN+U can choose the wrong magnetic order, or give one to a crystal that really has none.", "With a U, an order of the d orbitals can distort a crystal far more than it really does."], "caution": "Some of these results are doubtful; see the notes after them.", "values": {"sites": {"Cr1": {"Vzz_1e21_V_per_m2": -7.14, "asymmetry": 0.43, "isotope": "53Cr", "quadrupole_coupling_size_MHz": 25.9, "highest_NQR_line_MHz": 13.4}, "Cr2": {"Vzz_1e21_V_per_m2": -1.64, "asymmetry": 0.72, "isotope": "53Cr", "quadrupole_coupling_size_MHz": 5.95, "highest_NQR_line_MHz": 3.22}, "Sn": {"Vzz_1e21_V_per_m2": -4.36, "asymmetry": 0.59}, "V1": {"Vzz_1e21_V_per_m2": -6.71, "asymmetry": 0.86, "Vzz_axis": "at 87° to its shortest bond (to O)", "isotope": "51V", "quadrupole_coupling_size_MHz": 8.44, "highest_NQR_line_MHz": 1.66}, "V2": {"Vzz_1e21_V_per_m2": -6.57, "asymmetry": 0.59, "Vzz_axis": "at 86° to its shortest bond (to O)", "isotope": "51V", "quadrupole_coupling_size_MHz": 8.26, "highest_NQR_line_MHz": 1.71}, "V3": {"Vzz_1e21_V_per_m2": -6.65, "asymmetry": 0.64, "Vzz_axis": "at 68° to its shortest bond (to O)", "isotope": "51V", "quadrupole_coupling_size_MHz": 8.36, "highest_NQR_line_MHz": 1.71}, "P1": {"Vzz_1e21_V_per_m2": 1.45, "asymmetry": 0.95}, "P2": {"Vzz_1e21_V_per_m2": 2.3, "asymmetry": 0.66}, "P3": {"Vzz_1e21_V_per_m2": -2.09, "asymmetry": 0.8}, "P4": {"Vzz_1e21_V_per_m2": 2.76, "asymmetry": 0.76}, "P5": {"Vzz_1e21_V_per_m2": 1.84, "asymmetry": 0.52}, "P6": {"Vzz_1e21_V_per_m2": 2.5, "asymmetry": 0.56}, "O1": {"Vzz_1e21_V_per_m2": 12.5, "asymmetry": 0.21, "isotope": "17O", "quadrupole_coupling_size_MHz": 7.73, "highest_NQR_line_MHz": 2.3}, "O2": {"Vzz_1e21_V_per_m2": 10.1, "asymmetry": 0.68, "isotope": "17O", "quadrupole_coupling_size_MHz": 6.26, "highest_NQR_line_MHz": 1.75}, "O3": {"Vzz_1e21_V_per_m2": 10.4, "asymmetry": 0.79, "isotope": "17O", "quadrupole_coupling_size_MHz": 6.46, "highest_NQR_line_MHz": 1.77}, "O4": {"Vzz_1e21_V_per_m2": 9.84, "asymmetry": 0.15, "isotope": "17O", "quadrupole_coupling_size_MHz": 6.09, "highest_NQR_line_MHz": 1.82}, "O5": {"Vzz_1e21_V_per_m2": 9.81, "asymmetry": 0.21, "isotope": "17O", "quadrupole_coupling_size_MHz": 6.07, "highest_NQR_line_MHz": 1.81}, "O6": {"Vzz_1e21_V_per_m2": 10.0, "asymmetry": 0.79, "isotope": "17O", "quadrupole_coupling_size_MHz": 6.22, "highest_NQR_line_MHz": 1.7}, "O7": {"Vzz_1e21_V_per_m2": 10.1, "asymmetry": 0.69, "isotope": "17O", "quadrupole_coupling_size_MHz": 6.22, "highest_NQR_line_MHz": 1.73}, "O8": {"Vzz_1e21_V_per_m2": 9.89, "asymmetry": 0.18, "isotope": "17O", "quadrupole_coupling_size_MHz": 6.12, "highest_NQR_line_MHz": 1.82}, "O9": {"Vzz_1e21_V_per_m2": 9.66, "asymmetry": 0.13, "isotope": "17O", "quadrupole_coupling_size_MHz": 5.98, "highest_NQR_line_MHz": 1.79}, "O10": {"Vzz_1e21_V_per_m2": 9.89, "asymmetry": 0.83, "isotope": "17O", "quadrupole_coupling_size_MHz": 6.12, "highest_NQR_line_MHz": 1.66}, "O11": {"Vzz_1e21_V_per_m2": 9.66, "asymmetry": 0.72, "isotope": "17O", "quadrupole_coupling_size_MHz": 5.98, "highest_NQR_line_MHz": 1.66}, "O12": {"Vzz_1e21_V_per_m2": 10.2, "asymmetry": 0.09, "isotope": "17O", "quadrupole_coupling_size_MHz": 6.32, "highest_NQR_line_MHz": 1.89}, "O13": {"Vzz_1e21_V_per_m2": 10.4, "asymmetry": 0.12, "isotope": "17O", "quadrupole_coupling_size_MHz": 6.43, "highest_NQR_line_MHz": 1.92}, "O14": {"Vzz_1e21_V_per_m2": 9.66, "asymmetry": 0.68, "isotope": "17O", "quadrupole_coupling_size_MHz": 5.98, "highest_NQR_line_MHz": 1.67}, "O15": {"Vzz_1e21_V_per_m2": 9.94, "asymmetry": 0.82, "isotope": "17O", "quadrupole_coupling_size_MHz": 6.15, "highest_NQR_line_MHz": 1.68}, "O16": {"Vzz_1e21_V_per_m2": 12.4, "asymmetry": 0.26, "isotope": "17O", "quadrupole_coupling_size_MHz": 7.65, "highest_NQR_line_MHz": 2.26}, "O17": {"Vzz_1e21_V_per_m2": 10.1, "asymmetry": 0.17, "isotope": "17O", "quadrupole_coupling_size_MHz": 6.26, "highest_NQR_line_MHz": 1.87}, "O18": {"Vzz_1e21_V_per_m2": 10.1, "asymmetry": 0.99, "isotope": "17O", "quadrupole_coupling_size_MHz": 6.28, "highest_NQR_line_MHz": 1.66}, "O19": {"Vzz_1e21_V_per_m2": 10.1, "asymmetry": 0.77, "isotope": "17O", "quadrupole_coupling_size_MHz": 6.25, "highest_NQR_line_MHz": 1.72}, "O20": {"Vzz_1e21_V_per_m2": 12.2, "asymmetry": 0.23, "isotope": "17O", "quadrupole_coupling_size_MHz": 7.53, "highest_NQR_line_MHz": 2.24}, "O21": {"Vzz_1e21_V_per_m2": 9.95, "asymmetry": 0.13, "isotope": "17O", "quadrupole_coupling_size_MHz": 6.16, "highest_NQR_line_MHz": 1.84}, "O22": {"Vzz_1e21_V_per_m2": 9.5, "asymmetry": 0.47, "isotope": "17O", "quadrupole_coupling_size_MHz": 5.88, "highest_NQR_line_MHz": 1.7}, "O23": {"Vzz_1e21_V_per_m2": 10.1, "asymmetry": 0.99, "isotope": "17O", "quadrupole_coupling_size_MHz": 6.22, "highest_NQR_line_MHz": 1.65}, "O24": {"Vzz_1e21_V_per_m2": 9.79, "asymmetry": 0.07, "isotope": "17O", "quadrupole_coupling_size_MHz": 6.06, "highest_NQR_line_MHz": 1.82}}}, "structure": {"cell": {"a": 8.409, "b": 8.421, "c": 8.592, "alpha": 118.98, "beta": 91.31, "gamma": 118.79}, "sites": [["Cr", "1a", 0, 0, 0], ["Cr", "1a", 0.497, 0.0078, 0.5054], ["Sn", "1a", 0.8538, 0.2936, 0.1485], ["V", "1a", 0.1395, 0.7228, 0.8629], ["V", "1a", 0.3503, 0.291, 0.6468], ["V", "1a", 0.6432, 0.7251, 0.3622], ["P", "1a", 0.045, 0.8069, 0.2558], ["P", "1a", 0.2536, 0.5229, 0.4702], ["P", "1a", 0.4487, 0.2133, 0.9572], ["P", "1a", 0.5402, 0.7972, 0.0478], ["P", "1a", 0.7421, 0.4946, 0.5448], ["P", "1a", 0.9522, 0.2142, 0.7536], ["O", "1a", 0.0068, 0.5834, 0.1853], ["O", "1a", 0.058, 0.8468, 0.0974], ["O", "1a", 0.0963, 0.3396, 0.2704], ["O", "1a", 0.1032, 0.1804, 0.6834], ["O", "1a", 0.185, 0.6342, 0.6194], ["O", "1a", 0.245, 0.9742, 0.414], ["O", "1a", 0.2488, 0.0372, 0.9386], ["O", "1a", 0.3223, 0.4049, 0.5089], ["O", "1a", 0.3894, 0.8363, 0.0128], ["O", "1a", 0.4119, 0.7042, 0.4494], ["O", "1a", 0.4344, 0.175, 0.7591], ["O", "1a", 0.4993, 0.5795, 0.8951], ["O", "1a", 0.4998, 0.4341, 0.1148], ["O", "1a", 0.5578, 0.8391, 0.2479], ["O", "1a", 0.5829, 0.3116, 0.5616], ["O", "1a", 0.6011, 0.1707, 0.9854], ["O", "1a", 0.6769, 0.6096, 0.4981], ["O", "1a", 0.7463, 0.9741, 0.0676], ["O", "1a", 0.7503, 0.0443, 0.5969], ["O", "1a", 0.8059, 0.3725, 0.3919], ["O", "1a", 0.89, 0.8308, 0.3254], ["O", "1a", 0.9017, 0.6719, 0.7383], ["O", "1a", 0.9383, 0.1687, 0.9126], ["O", "1a", 0.9971, 0.439, 0.8283]], "relaxed_in": "r²SCAN+U (U = 1 eV on Cr and 1 eV on V)", "starting_structure": "a calculated one from the Materials Project"}, "ground_state": {"method": "r²SCAN+U", "program": "dft", "energy_above_hull_meV_per_atom": 67, "magnetic_order": "ferrimagnetic", "kind_of_order_is_decided_in_this_method": false}, "notes_on_the_results": {"notes": ["By Löwdin's projections, V1's d orbitals hold 3.17 electrons, and dxy + dx²−y² − (dxz + dyz)/2 − dz² is −0.55, with z along the axis of Vzz; V2's d orbitals hold 3.16 electrons, and dxy + dx²−y² − (dxz + dyz)/2 − dz² is −0.53, with z along the axis of Vzz; V3's d orbitals hold 3.16 electrons, and dxy + dx²−y² − (dxz + dyz)/2 − dz² is −0.52, with z along the axis of Vzz. These counts move charge from anions to cations, so they compare only between sites with like neighbours, and to about 0.03 electron. A positive imbalance makes Vzz more positive, but uneven p orbitals, which aren't counted, often outweigh it.", "At Cr1, Cr2, Sn, P1, P2, P3, P4, P5, P6, O1, O2, O3, O4, O5, O6, O7, O8, O9, O10, O11, O12, O13, O14, O15, O16, O17, O18, O19, O20, O21, O22, O23 and O24, a coarser mesh of k-points may change the gradient by up to a quarter, or by 0.04 × 10²¹ V/m² where it is small.", "Where the asymmetry is near 1, Vzz's sign and axis say little.", "The remaining notes are on the crystal's structure and ground state.", "The crystal's relaxation began in space group R3 with 36 atoms in the primitive cell, and didn't keep that symmetry.", "The magnetic order is undecided, since the lowest states are too close to rank with confidence.", "The electrons with a U may settle in several states, and this is the lowest that a search found in this cell.", "The ground state's Fermi level lies less than 0.1 eV above a gap of about 0.5 eV, with 1 electron between them for every 36 atoms, and less than 0.1 eV below a gap of about 0.6 eV, with 1 hole between them for every 36 atoms.", "The crystal comes out as a metal with its U, which suits insulators: a U favours moments, and an order of charges or orbitals that would open a gap can be missed."]}, "run_times": {"this_property": ["r²SCAN+U single point with electric field gradients, 2 runs (36 atoms, spin-polarised): 6.2 min (5×5×5 k-mesh) and 9.5 min (6×6×6 k-mesh) on 16 vCPUs (AMD EPYC).", "r²SCAN+U single point (36 atoms, 6×6×6 k-mesh, spin-polarised): 11 min on 16 vCPUs (AMD EPYC).", "Together these used 7.1 vCPU-hours."]}}